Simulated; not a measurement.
{"formula": "Ba5Nb4O15", "space_group": "P-3m1", "property": "an insulator's quasiparticle gap, as photoemission measures it", "method": {"name": "a repeat of G₀W₀, starting from the crystal as relaxed in r²SCAN", "program": "VASP 6.6.1", "settings": {"start": "r²SCAN"}, "as_run": ["G₀W₀ was repeated only on a coarser k-mesh and with the smaller bases, with no estimate of the repeat's own error. The corrections for finer meshes and for the largest basis are our DFT code's in both results, and are unchecked."], "by_quantity": ["band gap, least direct gap: G₀W₀ from r²SCAN"], "the_first_calculation_in_general": "One step of many-body perturbation theory corrects a starting functional's band edges for screened exchange and correlation. Excitons, phonons and spin–orbit coupling, which usually lower absorption edges, are left out. Started from r²SCAN it averaged 0.1 eV above 24 simple solids' measured gaps, and started from HSE06 0.3, scattering by 0.2. From r²SCAN, shallow filled d levels left gaps too narrow, by 1.4 eV in CuCl and 0.5 in ZnO, probably partly because our basis is incomplete. Our DFT code calculates the quasiparticle levels. Our own scripts extrapolate them in plane waves and k-points, interpolate the corrections onto the crystal's denser bands, and for heavy atoms may estimate spin–orbit coupling from its effect in r²SCAN."}, "notes": ["VASP repeated G₀W₀ from r²SCAN on the ground state's structure, with its own PAW files, on 4 k-points. VASP also repeated the runs that extrapolate the basis, up to a cutoff of 165 eV in the screening, on a coarse mesh. The corrections for finer meshes and higher cutoffs are our DFT code's."], "caution": "Some of these results are doubtful; see the notes after them.", "structure": {"cell": {"a": 5.811, "c": 11.821}, "sites": [["Ba", "1a", 0, 0, 0], ["Ba", "2d", "1/3", "2/3", 0.2083], ["Ba", "2d", "1/3", "2/3", 0.5708], ["Nb", "2c", 0, 0, 0.317], ["Nb", "2d", "1/3", "2/3", 0.8948], ["O", "3e", 0.5, 0, 0], ["O", "6i", 0.1634, 0.8366, 0.3871], ["O", "6i", 0.1696, 0.8304, 0.8082]], "relaxed_in": "r²SCAN", "starting_structure": "a measured one from the Crystallography Open Database"}, "values": {"band_gap_by_G₀W₀_from_r²SCAN_in_eV": 4.51, "least_direct_gap_by_G₀W₀_from_r²SCAN_in_eV": 4.51, "excess_of_the_least_direct_gap_over_the_band_gap_by_G₀W₀_from_r²SCAN_in_eV": 0}, "notes_on_the_results": {"notes": ["Band gap by G₀W₀: 4.51 eV with VASP's runs in place of those of our DFT code, against 4.51 from our DFT code alone.", "G₀W₀ was repeated only on a coarser k-mesh and with the smaller bases, with no estimate of the repeat's own error. The corrections for finer meshes and for the largest basis are our DFT code's in both results, and are unchecked."]}, "run_times": {"this_calculation": ["VASP, G₀W₀@r²SCAN quasiparticle energies with their ground state, 2 runs (24 atoms, 4 k-points): 12 min (880 bands, 100 eV screening cutoff) and 12 min (944 bands, 105 eV screening cutoff) on 16 vCPUs (Intel Xeon).", "VASP, G₀W₀@r²SCAN quasiparticle energies with their ground state (24 atoms, 4 k-points, 1,740 bands, 165 eV screening cutoff): 14 min on 60 vCPUs (Intel Xeon).", "Together these used 20 vCPU-hours."]}}